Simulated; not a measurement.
{"formula": "TlMnZrS3", "space_group": "Cmcm", "property": "Bader charges", "method": {"name": "r²SCAN, with Bader's analysis of the density", "program": "our DFT code", "known_error": "In our tests on over 100 crystals, our DFT code's and VASP's mean charges of an element differed by 0.01 e in the median, and by about 0.3 e at most, in perchlorates, where our DFT code's match a calculation with all the electrons."}, "notes": ["Sites are numbered by element in the order of the structure's list, and are given only where an element's atoms differ by 0.05 e or more.", "A Bader charge is not an oxidation state: in a salt it's usually smaller, and in an alloy it also counts how the atoms share the space.", "Our own script averages the atoms' charges, and gives any maximum of the density on a bond between two like atoms of a non-metal or metalloid to those atoms.", "Electrons between the atoms, as in an electride, count as an atom's unless the density has a maximum there.", "The values leave out spin–orbit coupling.", "The remaining notes are on the crystal's structure and ground state.", "Without a U, r²SCAN can turn an insulating sulfide or selenide with moments into a metal, as r²SCAN did GaV₄S₈ in our tests, though most such metals had no gap in HSE06 either.", "r²SCAN can give a metal moments that are too large, or that the real one lacks, and can choose the wrong order."], "caution": "The crystal's structure or ground state is in some doubt; see the notes after the results.", "structure": {"cell": {"a": 3.79, "b": 14.214, "c": 10.001}, "sites": [["Tl", "4c", 0, 0.2617, 0.25], ["Mn", "4c", 0, 0.5474, 0.25], ["Zr", "4a", 0, 0, 0], ["S", "4c", 0, 0.9447, 0.25], ["S", "8f", 0, 0.3761, 0.5437]], "relaxed_in": "r²SCAN", "starting_structure": "a calculated one from the Alexandria database"}, "values": {"mean_charges_e": {"Tl": 0.67, "Mn": 1.01, "Zr": 1.99, "S": -1.22}, "charges_of_unlike_sites_e": {"S1": -1.27, "S2": -1.2}, "mean_basin_volumes_Å3": {"Tl": 28.8, "Mn": 12.3, "Zr": 13.2, "S": 26.8}}, "ground_state": {"method": "r²SCAN", "program": "our DFT code", "energy_above_hull_meV_per_atom": 47, "magnetic_order": "antiferromagnetic", "kind_of_order_is_decided_in_this_method": false}, "notes_on_the_results": {"notes": ["The remaining notes are on the crystal's structure and ground state.", "The magnetic order is undecided, since the lowest states are too close to rank with confidence."]}, "run_times": {"this_property": ["Our DFT code, r²SCAN single point with Bader charges (24 atoms, 216 k-points, spin-polarised): 92 s on 16 vCPUs (Intel Xeon)."]}}